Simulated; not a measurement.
{"formula": "Ba2ZnRhO6", "space_group": "Fm-3m", "property": "altermagnetism and spin splitting", "method": {"name": "r²SCAN", "program": "dft", "known_error": "Its classing of a given order agreed with a second analysis for all 137 antiferromagnets in our tests, so it is as sure as the calculated order and structure."}, "notes": ["These values belong to the calculated collinear order, which may well not be the real one, and another order would have others.", "The remaining notes are on the crystal's structure and ground state.", "r²SCAN can choose the wrong magnetic order, or give one to a crystal that really has none."], "caution": "The crystal's structure or ground state is in some doubt; see the notes after the results.", "values": {"is_altermagnet": false, "largest_spin_moment_within_a_sphere_μB": 1.21}, "structure": {"cell": {"a": 8.07}, "sites": [["Ba", "8c", 0.25, 0.25, 0.25], ["Zn", "4a", 0, 0, 0], ["Rh", "4b", 0.5, 0.5, 0.5], ["O", "24e", 0.2595, 0, 0]], "relaxed_in": "r²SCAN", "starting_structure": "a calculated one from the Alexandria database"}, "ground_state": {"method": "r²SCAN", "program": "dft", "energy_above_hull_meV_per_atom": 0, "magnetic_order": "antiferromagnetic"}, "notes_on_the_results": {"notes": ["In the calculated order, spins are opposed in 2/3 of the Rh–Rh pairs at 5.71 Å and in none at 8.07 Å. The real crystal's pattern can be another.", "It isn't an altermagnet, since a translation takes one spin's atoms to the other's, which makes the two spins' bands the same at every k-point. None of the orders that were searched is one.", "The remaining notes are on the crystal's structure and ground state.", "Without a U, the gap in r²SCAN of a compound with moments on an open d shell can be several times too narrow.", "The ground state leaves out spin–orbit coupling, which is strong on Rh, and can change or remove the moments, and with them the order and any gap."]}}